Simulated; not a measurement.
{"formula": "KLi3Np2S6", "space_group": "C2/m", "property": "effective masses", "method": {"name": "r²SCAN without spin–orbit coupling or phonons, as the bare bands' conductivity masses, averaged over each edge's carriers at 300 K", "program": "The DFT code and BoltzTraP2 26.3.1", "known_error": "We have no test on magnets or on bands as narrow as its electrons', whose masses depend strongly on the functional, and whose real carriers often hop as small polarons."}, "notes": ["A carrier's mass is the harmonic mean over directions.", "The distance to the next band is the least at one k-point, among the states within 0.1 eV of the edge.", "The moments are held in their order, which a real crystal may have lost at 300 K. Another order, even of nearly the same energy, can halve or double a heavy mass.", "Values are capped at 50 mₑ. A heavier mass is only rough, and the interpolation's noise can make it far too light.", "In reality an actinide's 5f bands are much changed by spin–orbit coupling and by correlation, which are left out, so the figures for any edge that is made of them are only a rough guide.", "The remaining notes are on the crystal's structure and ground state.", "A partly filled 5f shell has several states in r²SCAN, and a calculation can end in one that is up to 0.1 eV per atom above the lowest, with another gap and another ranking of the magnetic orders.", "The ground state's moments on neptunium are the spins alone, without the orbital moments that spin–orbit coupling brings. The real moments on neptunium, and their order, may be quite different, or they may vanish.", "r²SCAN puts the filled 5f levels of neptunium too high and the empty ones too low, so the real gap may be much wider than r²SCAN's.", "With spin–orbit coupling a gap in r²SCAN is usually too narrow, so it needn't be nearer the real one than the gap without.", "r²SCAN can choose the wrong magnetic order, or give one to a crystal that really has none."], "caution": "Some of these results are doubtful; see the notes after them.", "values": {"electron_mass_mₑ": 11, "electron_masses_by_direction_mₑ": {"along b": 4.6, "along a": 23, "normal to the ab plane": "over 50"}, "electron_density_of_states_mass_mₑ": 14, "effective_density_of_conduction_states_at_300_K_per_cm3": 1.4e+21, "distance_to_the_next_conduction_band_of_its_spin_eV": 0.0, "hole_mass_mₑ": 2.1, "hole_masses_by_direction_mₑ": {"along b": 0.84, "along a": 4.5, "normal to the ab plane": "over 50"}, "hole_density_of_states_mass_mₑ": 2.8, "effective_density_of_valence_states_at_300_K_per_cm3": 1.2e+20, "distance_to_the_next_valence_band_of_its_spin_eV": 0.02}, "structure": {"cell": {"a": 15.968, "b": 4.035, "c": 8.982, "beta": 99.46}, "sites": [["K", "2a", 0, 0, 0], ["Li", "2c", 0, 0, 0.5], ["Li", "4i", 0.3489, 0, 0.2646], ["Np", "4i", 0.3355, 0, 0.6653], ["S", "4i", 0.163, 0, 0.5527], ["S", "4i", 0.1941, 0, 0.1565], ["S", "4i", 0.4976, 0, 0.7204]], "relaxed_in": "r²SCAN", "starting_structure": "a calculated one from the Alexandria database"}, "ground_state": {"method": "r²SCAN", "program": "dft", "energy_above_hull_meV_per_atom": 75, "magnetic_order": "antiferromagnetic"}, "notes_on_the_results": {"notes": ["Electrons: 4.63 mₑ along b, 22.9 along a and 260 normal to the ab plane, with a harmonic mean of 11.4. Their density-of-states mass, with all bands and valleys, is 14.5 mₑ. At the edge's own wavevector, the next band of its spin lies 0.01 eV higher. Among the states within 0.1 eV of the edge, that vertical distance falls to zero.", "Holes: 0.84 mₑ along b, 4.45 along a and 1100 normal to the ab plane, with a harmonic mean of 2.13. Their density-of-states mass, with all bands and valleys, is 2.81 mₑ. At the edge's own wavevector, the next band of its spin lies 0.04 eV lower. Among the states within 0.1 eV of the edge, that vertical distance falls to about 0.02 eV.", "The gap of these bands, 0.95 eV, is well under HSE06's, 2.10, so their edges may be other states than the real ones, or have other shapes.", "The magnetic cell is twice as large as the crystal's primitive cell. That folds the bands, so the next band can be the same one, brought from another wavevector."]}, "run_times": {"this_property": ["r²SCAN single point with band energies, 6 runs (24 atoms, 80 k-points, spin-polarised): from 2.0 min (bands at 214 k-points) to 7.5 min (bands at 320 k-points) on 16 vCPUs, summing to 22 min.", "BoltzTraP2, band interpolation and Boltzmann transport (24 atoms, 24 bands, 315 irreducible k-points): 6 s on 4 vCPUs (AMD EPYC).", "Together these used 6.0 vCPU-hours."]}}